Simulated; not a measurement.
{"formula": "AgIn2AsTe2", "space_group": "I-4m2", "property": "surface energy and band edges", "of": {"face": "(0 0 1)", "termination": "half a plane of Ag, with Te at 1.65 Å beneath it as cut"}, "method": {"name": "r²SCAN+rVV10 on a slab, with HSE06 for the band edges that are marked so", "program": "dft", "known_error": "In our tests on ten faces, ionisation energies were on average 0.4 eV off in HSE06 and 0.8 in r²SCAN, and up to 1.1 and 1.7 too low (MgO), and seven faces' affinities 0.3 and 0.4 eV off on average, and up to 0.9 and 1.2; the surface energy is untested."}, "notes": ["The cut leaves half of one plane on each side, and a face that ends in a whole plane can have very different values.", "The cut breaks 10.2 Ag–Te (2.76 Å) bonds per nm², for the two new faces together.", "The slab is bare and stoichiometric. A learned potential (PET-OMat) chose its cut and starting positions, from which r²SCAN+rVV10 relaxed it, with its middle held. A reconstruction may have been missed.", "The remaining notes are on the crystal's structure and ground state.", "r²SCAN+rVV10 puts Cu's and Ag's filled d levels too high, so such a compound's gap is typically 0.6 to 1.1 eV too narrow, and can close.", "With spin–orbit coupling a gap in r²SCAN+rVV10 is usually too narrow, so it needn't be nearer the real one than the gap without."], "caution": "Some of these results are doubtful; see the notes after them.", "structure": {"cell": {"a": 4.424, "c": 19.355}, "sites": [["Ag", "2a", 0, 0, 0], ["In", "4e", 0, 0, 0.326], ["As", "2c", 0, 0.5, 0.25], ["Te", "4f", 0, 0.5, 0.585]], "relaxed_in": "r²SCAN+rVV10", "starting_structure": "a calculated one, made by putting other elements into a structure from the Materials Project or the Crystallography Open Database and relaxing it with the learned potential PET-OMat", "slab": {"atoms": 36, "thickness_A": 29.0, "surface_cell": {"a": 6.26, "b": 6.26, "gamma": 90.0}}}, "values": {"surface_energy_J_per_m2": 0.32, "ionisation_energy_eV": 4.85, "electron_affinity_eV": 4.73, "ionisation_energy_hse06_eV": 5.07, "electron_affinity_hse06_eV": 4.55, "gap_at_face_eV": 0.12, "tensile_surface_stress_averaged_over_directions_N_per_m": 0.0, "outer_atoms_move_out_from_slab_middle_A": {"Ag": -1.44}}, "ground_state": {"method": "r²SCAN+rVV10", "program": "dft", "energy_above_hull_meV_per_atom": 12, "magnetic_order": "none"}, "notes_on_the_results": {"notes": ["Relaxing moves Ag atoms by up to 1.4 Å, so the values are of a face that has rearranged, and may no longer end as it was cut.", "The values leave out spin–orbit coupling, which takes the crystal's gap from 0.12 to 0.00 eV, and can move both band edges. If it inverts the bands, the real face may have states that cross the gap."]}, "run_times": {"this_property": ["The learned potential PET-OMat, first guess at the structure, which DFT may not use (6 atoms): 6 s on 4 vCPUs (AMD EPYC).", "The learned potential PET-OMat, screening and relaxations of candidate slabs, 3 runs (at most 128 atoms): from 46 s (1 face) to 3.4 min (13 faces) on 16 vCPUs, summing to 5.1 min.", "r²SCAN+rVV10 relaxation in a fixed cell (24 atoms, 16 k-points, cell with vacuum, 5 steps): 46 s on 4 vCPUs (AMD EPYC 9R45).", "r²SCAN+rVV10 relaxation in a fixed cell, 3 runs (cell with vacuum): from 27 s (36 atoms, 16 k-points, 2 steps) to 2.7 min (48 atoms, 18 k-points, 6 steps) on 16 vCPUs (AMD EPYC), summing to 3.7 min.", "r²SCAN+rVV10 relaxation in a fixed cell (30 atoms, 10 k-points, cell with vacuum, 6 steps): 5 s on one H100 GPU.", "r²SCAN+rVV10 single point, 4 runs: from 28 s (12 atoms, 100 k-points) to 2.7 min (24 atoms, 25 k-points, cell with vacuum) on 4 vCPUs, summing to 6.2 min.", "r²SCAN+rVV10 single point, 3 runs (cell with vacuum): from 7 s (24 atoms, 9 k-points) to 1.9 min (48 atoms, 39 k-points) on 16 vCPUs (AMD EPYC), summing to 2.9 min.", "r²SCAN+rVV10 single point with band energies, 3 runs (cell with vacuum): from 55 s (36 atoms, 25 k-points, bands at 16 k-points) to 2.6 min (48 atoms, 39 k-points, bands at 15 k-points) on 16 vCPUs (AMD EPYC), summing to 5.5 min.", "HSE06 single point with band energies, 2 runs (6 atoms, 72 k-points): 25 s (bands at 1 k-point) and 42 s (bands at 3 k-points) on 16 vCPUs (Intel Xeon).", "HSE06 single point, 2 runs: 16 s (6 atoms, 72 k-points) and 5.0 min (24 atoms, 9 k-points, cell with vacuum) on 16 vCPUs (AMD EPYC).", "r²SCAN+rVV10 single point with band energies, 2 runs (6 atoms, bands at 1 k-point): 5 s (72 k-points) and 8 s (147 k-points) on 4 vCPUs.", "r²SCAN+rVV10 relaxation in a fixed cell, 2 runs (8 k-points, cell with vacuum): 48 s (30 atoms, 7 steps) and 89 s (48 atoms, 6 steps) on 16 vCPUs (AMD EPYC).", "r²SCAN+rVV10 single point, 4 runs (cell with vacuum): from 16 s (30 atoms, 6 k-points) to 50 s (48 atoms, 15 k-points) on 16 vCPUs (AMD EPYC), summing to 1.9 min.", "r²SCAN+rVV10 single point (6 atoms, 225 k-points): 19 s on 4 vCPUs (AMD EPYC).", "HSE06 single point, 2 runs (30 atoms, cell with vacuum): 2.4 min (6 k-points) and 2.9 min (10 k-points) on 16 vCPUs (AMD EPYC).", "Together these used 9.3 vCPU-hours and 5 s of an H100.", "These runs were for 3 cuts of its faces together."]}}